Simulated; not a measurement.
{"formula": "Ba2Ga5Sn3", "space_group": "C2/c", "property": "orbital make-up of the electronic states", "method": {"name": "r²SCAN, with Löwdin's projections of the states", "program": "our DFT code", "known_error": "In our tests on 61 crystals, our DFT code and VASP agreed within 0.05 eV on a centre and 1 point on a share nine times in ten, but another choice of orbitals often changes a share by 10 to 60% of itself, and typically moves a centre by 0.1 eV, or by 0.3 for an early metal's d and 0.7 for a metal's p."}, "notes": ["Our DFT code projects the states on free atoms' orbitals, made orthogonal by Löwdin's method, and our own script averages over energy, so counts and shares are approximate.", "A shell's centre is the mean energy of the middle 80% of its filled states, over all its element's atoms, and its marks are the means around their 10% and 90% points. Its count includes its share of the bonds, so a formally empty shell has one too.", "Energies are from the Fermi level, and states are counted down to −17 eV. A shell may have gaps between its marks, so its centre is a mean and needn't be a level. Weight in a distant band can pull a mark far out, and the centre too.", "Densities of states are of both spins, and are converged to about 5%, except beside narrow peaks and in dips. Those at the Fermi level are averaged over about 0.1 eV, so beside a steep edge they take in its tail.", "The rest of the states lies in shells that aren't named, such as most elements' outer s, or in no orbital, as between the atoms. Most metals' empty p shells aren't projected on, so their neighbours' counts and shares take in part of that weight.", "The empty d shell of Ba is projected on for the shares, and not for the counts.", "The d shell of Ba is wide enough to take in part of the neighbours' states, so its weight at the Fermi level can be too high.", "These states are calculated without spin–orbit coupling, which would split Ba 5p and Sn 5p.", "The remaining notes are on the crystal's structure and ground state.", "r²SCAN puts grey tin, the reference for Sn, about 0.1 eV per atom too far below white tin, the metal (against the real difference in Mehl et al., arXiv:2010.07168). So a metal's formation energy can be about 0.1 eV too high for each Sn atom, as our fit to measured intermetallics also finds, with a wide scatter. That changes its energy above the hull only where elemental Sn is a competing phase."], "structure": {"cell": {"a": 15.46, "b": 10.582, "c": 7.027, "beta": 114.66}, "sites": [["Ba", "8f", 0.1268, 0.2431, 0.126], ["Ga", "4e", 0, 0.0048, 0.25], ["Ga", "8f", 0.1342, 0.3815, 0.6368], ["Ga", "8f", 0.2417, 0.4959, 0.9938], ["Sn", "4e", 0, 0.496, 0.25], ["Sn", "8f", 0.1273, 0.1231, 0.6261]], "relaxed_in": "r²SCAN", "starting_structure": "a calculated one from the Alexandria database"}, "values": {"filled_shells": {"Ba 5p": {"electrons_per_atom": 5.9, "centre_eV": -14.31, "lower_mark_eV": -14.4, "upper_mark_eV": -13.7}, "Ga 4s": {"electrons_per_atom": 1.2, "centre_eV": -6.35, "lower_mark_eV": -9.7, "upper_mark_eV": -2.0}, "Ga 4p": {"electrons_per_atom": 2.2, "centre_eV": -3.5, "lower_mark_eV": -8.9, "upper_mark_eV": -0.8}, "Sn 5s": {"electrons_per_atom": 1.4, "centre_eV": -7.56, "lower_mark_eV": -9.9, "upper_mark_eV": -3.1}, "Sn 5p": {"electrons_per_atom": 2.8, "centre_eV": -3.13, "lower_mark_eV": -7.5, "upper_mark_eV": -0.9}}, "states_at_the_fermi_level_per_eV_per_atom": 0.28, "mean_states_per_eV_per_atom_in_ranges_from_the_fermi_level": {"−1.5 to 0 eV": 0.34, "−0.3 to 0 eV": 0.27, "0 to 0.3 eV": 0.33, "0 to 1.5 eV": 0.45}, "shares_at_the_fermi_level_percent": {"Ga 4p": 38, "Sn 5p": 23, "Ba 5d": 17, "Ga 4s": 12, "Sn 5s": 5, "the rest": 4}, "states_at_the_fermi_level_per_eV_per_atom_of_its_element": {"Ba 5d": 0.24, "Ga 4s": 0.068, "Ga 4p": 0.21, "Sn 5s": 0.05, "Sn 5p": 0.22}}, "ground_state": {"method": "r²SCAN", "program": "our DFT code", "energy_above_hull_meV_per_atom": 25, "magnetic_order": "none"}, "notes_on_the_results": {"notes": ["Within 1.5 eV of the Fermi level the density of states, per eV and atom and averaged over about 0.1 eV, is highest (0.64) at +0.90 eV. Within 1.5 eV of the Fermi level it is lowest (0.26) at −0.25 eV."]}, "run_times": {"this_property": ["Our DFT code, r²SCAN single point with density of states, 2 runs (20 atoms, 150 k-points, 704-point k-mesh for the density of states): 2.0 to 3.4 min each on 16 vCPUs.", "Of these, the runs added for the analysis of the shells (methods run: r²SCAN) used 54 vCPU-minutes.", "Of these, the runs added for the analysis of the Fermi level (methods run: r²SCAN) used 32 vCPU-minutes.", "A calculation may also rest on runs that weren't added for it."]}}